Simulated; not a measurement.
{"subject": "A step of wet etching: the Si–C bond of Si(CH₃)₃–CH₃, attacked in water by F⁻, with 3 further water molecules", "context": "The cluster is a free molecule that stands for one site of a low-k organosilicate, with no lattice to hold it. The etchant is met in ammonium fluoride and buffered HF. Clusters and etchants are crossed systematically, so this needn't be a workable etch, and one step's rate isn't a film's etch rate.", "cluster_smiles": "C[Si:1](C)(C)[CH3:2]", "etchant_smiles": "[F-:3]", "numbered_atoms": "1 is the centre, 2 leaves it, and 3 or an atom like it attacks. Protons on N, O, S and halogens are free to move, so the names are of the starting forms.", "total_charge": -1, "method": {"search": "A learned potential (OrbMol-v2), with a correction for the solvent that we fitted to DFT, searched at random for the complexes, intermediates and saddles, with protons passing directly or by way of the other molecules. It kept only paths on which the named etchant breaks the named bond, though a water may bind the centre too, and which leave the cluster's other bonds whole. So an attack by another of the molecules, on another bond or on a capping group may be faster. Most of that search ran on a quicker network that we taught to copy the potential, which then refined the lowest. All structures are closed shells, so no path by way of radicals, or of the solid's own electrons and holes, was searched.", "structures_and_vibrations": "B3LYP-D4 in PySCF, in a C-PCM continuum of water with SMD's radii (but at least 2 Å for metals), then converged the lowest candidates, followed each saddle downhill to both its ends by relaxations in short steps, and gave the vibrations, by differences of its forces. Its basis is def2-SVP on H to F, and def2-TZVP on heavier atoms without the main groups' f functions, with diffuse functions on N, chalcogens and halogens. Every structure, vibration and energy here is from DFT or beyond. ", "energies": "Final energies are single points by PySCF, in the def2-TZVPD basis with density fitting, in SMD's continuum of water at 25 °C, with SMD18's radii for Br and I and at least 2 Å for each metal. Elements past Kr have def2's scalar-relativistic core potentials, and there is no other relativity, no spin–orbit coupling and no counterpoise correction. The second continuum is C-PCM, with 1.2 times the van der Waals radii (1.32 Å for H, and at least 2.4 Å for metals) and no surface tensions. The values in a vacuum are on the same structures. There most ions with two or more negative charges don't bind their last electrons, which only the basis holds in. CCSD(T) is a composite estimate of its basis limit in a vacuum, with ωB97M-V's solvation energy added: Hartree–Fock in quadruple zeta, MP2's correlation extrapolated from triple and quadruple zeta (both by PySCF), and Psi4's DLPNO-CCSD(T) less its local MP2 in triple zeta, with its normal cut-offs, but for a tight one on pairs and looser ones on triples. The bases are jun-cc-pV(n+d)Z for H, B to F and Al to Cl, cc-pwCVnZ for the d block, and aug-cc-pwCVnZ less its highest diffuse shell for the heavier p block, with core potentials from Cu on. The d block's outer cores and the heavier p block's d shells are correlated, and other cores are frozen. On 14 small reactions of ours, the local approximation was 0.014 eV (0.6% of their mean size) from canonical CCSD(T) on average, and at most 0.04 eV (3%), and bound every complex a little too weakly.", "charges_and_bond_orders": "Charges, Wiberg's bond orders (both in intrinsic atomic orbitals) and frontier levels are ωB97M-V's in SMD. Atoms are numbered by their lines in that point's own structure, and angles are in degrees.", "free_energies": "A free energy adds to each method's energy the zero-point and thermal terms of a rigid rotor and harmonic oscillator, with Grimme's free-rotor entropy for soft modes, at 1 mol/L. Each state is the lowest arrangement that was found for it, with no symmetry number or entropy of conformers, so values are for one bond. Changes of conformer and of hydrogen bonds, the moves of protons away from an intermediate's centre or within the reactants' and products' complexes, and a metal's uptake of water are all taken to be fast.", "barriers_and_rates": "The barrier is the largest rise in free energy along the path, from the separate reactants, their complex, or any intermediate that is reached before that rise's top. B3LYP-D4, with estimated thermal terms, judges which minima off the path are so reached. But where such a minimum seemed deep enough to raise the barrier, and its way in lay within about 30 kJ/mol of that top, ωB97M-V at 25 °C settles it for all methods. Every method's barrier is along the path that is lowest by ωB97M-V, which needn't be its own lowest. Rates are Eyring's, with no tunnelling or recrossing. The continuum is that of pure water at 25 °C at every temperature, which is a rough stand-in for a hot or concentrated bath, and its own entropy is counted in the energy. Bringing molecules together costs a gas's entropy here, so a barrier from the separate reactants probably grows too fast with temperature, by roughly 15 kJ/mol in 100 K, and these rates give no reliable activation energy."}, "known_errors": "These calculations missed their check against measurements, in every method. On 31 measured rates of molecules in water, ωB97M-V's barriers are 13 kJ/mol (17%) off on average, which is over a hundredfold in rate. It orders 49 of 53 clearly different pairs of molecules' rates rightly, but its differences are about as far off as the measured ones are large. Against 19 etch rates of Si, Ge and their compounds, each taken as one site's barrier, it's 27 kJ/mol (30%) off, and orders only 16 of 21 clear pairs rightly, so it doesn't predict selectivities. Its 22 activation energies are 30 kJ/mol (51%) too low on average. No molecule tested an oxidation, fluoride's attack on Si, or any bond of Si or Ge but Si–O, and nothing tested HfO₂, ZrO₂, a low-k film or any III–V compound but AlN. In our own tests, three new searches in place of the one, with an earlier and less thorough way of following them up, moved 102 barriers by 4 kJ/mol (6%) on average, 13 of them by over 10, and by at most 26. Converging and vibrating the structures again in a triple-zeta basis on every atom moved 21 smaller cases' barriers by 1.2 kJ/mol (1.4%) on average, and by at most 4. The forces leave out the grid's response. Adding it, on a finer grid, moved 34 structures' free energies by 0.3 kJ/mol on average (0.4% of a typical barrier), and by at most 3.", "separate_reactants": {"about": "The zero of every level is the cluster alone at 1 mol/L, and the etchant together with its waters at 1 mol/L, each in the continuum.", "cluster": {"centre": "Si2", "centre's_charge": 1.43, "centre's_neighbours": [{"atoms": "Si2–C5", "group": "CH₃, which leaves", "length_ang": 1.878, "bond_order": 0.85, "charge": -0.89}, {"atoms": "Si2–C1", "group": "CH₃", "length_ang": 1.878, "bond_order": 0.85, "charge": -0.89, "angle_from_the_leaving_atom": 109}, {"atoms": "Si2–C3", "group": "CH₃", "length_ang": 1.878, "bond_order": 0.85, "charge": -0.89, "angle_from_the_leaving_atom": 110}, {"atoms": "Si2–C4", "group": "CH₃", "length_ang": 1.878, "bond_order": 0.85, "charge": -0.89, "angle_from_the_leaving_atom": 109}], "highest_filled_eV": -10.368, "lowest_empty_eV": 1.235}, "etchant_with_its_waters": {"molecules": "F⁻ + 3 H₂O", "highest_filled_eV": -11.043, "imaginary_modes_counted_as_real_per_cm": ["44i"]}}, "mechanism": "direct: no adduct of the new group was found to lie on the path", "lowest_path_found": [{"point": "the reactants' complex", "molecules": "SiC₄H₁₂ + F⁻ + 3 H₂O", "free_energy_at_25_C_kJ_per_mol": {"ωB97M-V": 29.1, "PBE0-D3(BJ)": 28.8, "r²SCAN-D4": 27.1, "LC-ωPBE-D3(BJ)": 30.0, "CCSD(T)": 30.9, "ωB97M-V in C-PCM": 41.0}, "energy_without_thermal_terms_by_ωB97M-V_kJ_per_mol": -24.5, "centre": "Si2", "centre's_charge": 1.42, "centre's_neighbours": [{"atoms": "Si2–C5", "group": "CH₃, which leaves", "length_ang": 1.877, "bond_order": 0.85, "charge": -0.89}, {"atoms": "Si2–C1", "group": "CH₃", "length_ang": 1.877, "bond_order": 0.85, "charge": -0.89, "angle_from_the_leaving_atom": 110}, {"atoms": "Si2–C3", "group": "CH₃", "length_ang": 1.877, "bond_order": 0.85, "charge": -0.89, "angle_from_the_leaving_atom": 110}, {"atoms": "Si2–C4", "group": "CH₃", "length_ang": 1.878, "bond_order": 0.85, "charge": -0.89, "angle_from_the_leaving_atom": 109}], "imaginary_modes_counted_as_real_per_cm": ["92i", "83i"]}, {"point": "saddle 1", "what": "Between the two ends of its descents, Si2–F6 forms, Si2–C5 breaks, H25 moves from O8 to C5 and H26 moves from O9 to O8.", "unstable_mode_per_cm": "544i", "that_mode_mostly_changes": ["C5–H25", "O8–H25"], "free_energy_at_25_C_kJ_per_mol": {"ωB97M-V": 193.7, "PBE0-D3(BJ)": 202.5, "r²SCAN-D4": 187.3, "LC-ωPBE-D3(BJ)": 214.1, "CCSD(T)": 201.9, "ωB97M-V in C-PCM": 193.9}, "energy_without_thermal_terms_by_ωB97M-V_kJ_per_mol": 135.8, "centre": "Si2", "centre's_charge": 1.53, "centre's_neighbours": [{"atoms": "Si2–C5", "group": "CH₃, which leaves", "length_ang": 2.663, "bond_order": 0.21, "charge": -0.99}, {"atoms": "Si2–C1", "group": "CH₃", "length_ang": 1.88, "bond_order": 0.85, "charge": -0.88, "angle_from_the_leaving_atom": 86}, {"atoms": "Si2–C3", "group": "CH₃", "length_ang": 1.876, "bond_order": 0.84, "charge": -0.89, "angle_from_the_leaving_atom": 83}, {"atoms": "Si2–C4", "group": "CH₃", "length_ang": 1.879, "bond_order": 0.85, "charge": -0.88, "angle_from_the_leaving_atom": 88}, {"atoms": "Si2–F6", "group": "F", "length_ang": 1.76, "bond_order": 0.46, "charge": -0.64, "hydrogen_bonds_accepted": 1, "angle_from_the_leaving_atom": 179}], "other_changing_bonds": [{"atoms": "C5–H25", "length_ang": 1.609, "bond_order": 0.29}, {"atoms": "O8–H25", "length_ang": 1.107, "bond_order": 0.57}]}, {"point": "the products' complex", "molecules": "SiC₃H₉F + CH₄ + OH⁻ + 2 H₂O", "free_energy_at_25_C_kJ_per_mol": {"ωB97M-V": -5.5, "PBE0-D3(BJ)": 2.2, "r²SCAN-D4": -12.3, "LC-ωPBE-D3(BJ)": 4.8, "CCSD(T)": -3.0, "ωB97M-V in C-PCM": 7.1}, "energy_without_thermal_terms_by_ωB97M-V_kJ_per_mol": -53.0, "centre": "Si2", "centre's_charge": 1.64, "centre's_neighbours": [{"atoms": "Si2–C5", "group": "CH₄, which leaves", "length_ang": 4.349, "bond_order": 0, "charge": -0.67}, {"atoms": "Si2–C1", "group": "CH₃", "length_ang": 1.855, "bond_order": 0.85, "charge": -0.92}, {"atoms": "Si2–C3", "group": "CH₃", "length_ang": 1.855, "bond_order": 0.84, "charge": -0.92}, {"atoms": "Si2–C4", "group": "CH₃", "length_ang": 1.855, "bond_order": 0.85, "charge": -0.92}, {"atoms": "Si2–F6", "group": "F", "length_ang": 1.666, "bond_order": 0.58, "charge": -0.57, "hydrogen_bonds_accepted": 2}]}], "barrier": {"at_25_C_kJ_per_mol": {"ωB97M-V": 193.7, "PBE0-D3(BJ)": 202.5, "r²SCAN-D4": 187.3, "LC-ωPBE-D3(BJ)": 214.1, "CCSD(T)": 201.9, "ωB97M-V in C-PCM": 193.9}, "range_over_the_methods_kJ_per_mol": 26.8, "that_range_as_percent_of_ωB97M-V's_barrier": 14, "by_ωB97M-V_it_runs": "from the separate reactants to saddle 1", "its_parts_by_ωB97M-V_kJ_per_mol": {"energy_in_a_vacuum": 78.4, "the_continuum": 57.4, "zero_point_energy": 0.1, "thermal_enthalpy": -2.6, "minus_T_times_entropy": 60.3}, "the_same_rise_by_the_structures'_B3LYP-D4_kJ_per_mol": 223.7}, "rates": [{"celsius": 25, "barrier_by_ωB97M-V_kJ_per_mol": 193.7, "log10_of_the_rate_per_second_with_1_mol_per_L_of_etchant": {"ωB97M-V": -21.1, "PBE0-D3(BJ)": -22.7, "r²SCAN-D4": -20.0, "LC-ωPBE-D3(BJ)": -24.7, "CCSD(T)": -22.6, "ωB97M-V in C-PCM": -21.2}, "log10_of_the_dilute_rate_constant_from_the_separate_reactants_by_ωB97M-V_L_per_mol_s": -21.1}, {"celsius": 80, "barrier_by_ωB97M-V_kJ_per_mol": 204.5, "log10_of_the_rate_per_second_with_1_mol_per_L_of_etchant": {"ωB97M-V": -17.4, "PBE0-D3(BJ)": -18.7, "r²SCAN-D4": -16.4, "LC-ωPBE-D3(BJ)": -20.4, "CCSD(T)": -18.6, "ωB97M-V in C-PCM": -17.4}}], "net_reaction": {"about": "That bond's reaction with the neutral reagent, between separate molecules in the continuum with no explicit water, each at 1 mol/L but for water, which is pure. Against eight measured equilibria, ωB97M-V's net reactions are 28 kJ/mol (109%) too favourable for the four in which HF replaces a borate's OH, and 6 (47%) off on average for the rest. Against the NBS tables (Wagman et al., J. Phys. Chem. Ref. Data 11, Suppl. 2, 1982), ωB97M-V in SMD hydrates a lone HF 14 kJ/mol (43%) too weakly, and a water 4 kJ/mol (16%) too strongly, which by itself makes the side with HF too high.", "smiles": "C[Si](C)(C)C + F >> C + C[Si](C)(C)F", "free_energy_at_25_C_kJ_per_mol": {"ωB97M-V": -144.8, "PBE0-D3(BJ)": -136.2, "r²SCAN-D4": -149.8, "LC-ωPBE-D3(BJ)": -139.0, "CCSD(T)": -142.3, "ωB97M-V in C-PCM": -148.1}, "energy_without_thermal_terms_by_ωB97M-V_kJ_per_mol": -142.5}, "other_saddles_or_held_points": {"about": "These are the structures' own B3LYP-D4 energies, with no thermal terms, above the reactants' complex. None is on the paths above.", "list": [{"between": ["the products' complex", "an intermediate with the bond broken and a new group on the centre"], "is_a_saddle": true, "energy_kJ_per_mol": 147.1, "changing_bonds_ang": ["C–H 1.56", "O–H 1.14"]}, {"between": ["the reactants' complex", "an intermediate with the bond broken and a new group on the centre"], "is_a_saddle": true, "energy_kJ_per_mol": 199.8, "changing_bonds_ang": ["Si–C 2.76", "Si–F 1.76"]}]}, "starts_in_the_search": 9215, "doubts": ["Some of these results are doubtful; see the notes after them."], "series": ["Si–CH₃, with OH or CH₃ on the centre, in which what changes is the number of CH₃ groups on the centre", "Si(CH₃)₃–CH₃ with each etchant"], "structures_ang": {"the separate cluster": ["C 1.409 -1.041 0.678", "Si -0.001 -0.001 0.001", "C -1.570 -1.031 -0.063", "C 0.432 0.585 -1.730", "C -0.271 1.486 1.117", "H 1.181 -1.404 1.695", "H 1.596 -1.921 0.039", "H 2.342 -0.455 0.729", "H -1.852 -1.390 0.941", "H -1.439 -1.913 -0.713", "H -2.413 -0.441 -0.460", "H 0.614 -0.270 -2.403", "H -0.386 1.187 -2.162", "H 1.342 1.208 -1.723", "H 0.635 2.114 1.165", "H -1.098 2.114 0.747", "H -0.519 1.171 2.144"], "the reactants' complex": ["C 1.703 0.685 -0.490", "Si 0.575 0.607 1.008", "C 0.263 -1.186 1.470", "C 1.393 1.488 2.451", "C -1.057 1.446 0.611", "F -1.334 -1.422 -2.388", "O -0.976 1.030 -3.138", "O -3.009 -1.633 -0.423", "O 0.879 -2.685 -1.931", "H 1.247 0.179 -1.356", "H 2.671 0.197 -0.283", "H 1.906 1.731 -0.779", "H -0.397 -1.258 2.351", "H -0.218 -1.730 0.641", "H 1.207 -1.704 1.711", "H 1.590 2.546 2.209", "H 0.751 1.461 3.347", "H 2.356 1.016 2.710", "H -1.562 0.948 -0.232", "H -1.738 1.419 1.478", "H -0.900 2.503 0.336", "H -0.694 1.506 -2.344", "H -1.109 0.089 -2.832", "H -2.350 -1.543 -1.168", "H -2.537 -1.311 0.358", "H 1.311 -2.194 -1.218", "H 0.029 -2.187 -2.097"], "saddle 1": ["C -1.325 -0.504 -0.926", "Si -0.358 -0.697 0.675", "C -1.355 -0.994 2.235", "C 1.443 -0.253 0.974", "C -0.992 1.842 1.167", "F 0.025 -2.379 0.323", "O 1.665 -2.418 -1.962", "O 0.699 2.057 -0.921", "O 1.842 0.308 -2.610", "H -0.641 -0.428 -1.785", "H -1.987 0.370 -0.934", "H -1.934 -1.413 -1.073", "H -2.437 -0.943 2.030", "H -1.129 -0.257 3.020", "H -1.133 -1.999 2.631", "H 1.890 -1.056 1.585", "H 2.005 -0.212 0.029", "H 1.577 0.701 1.497", "H -2.002 1.424 1.330", "H -0.525 1.945 2.166", "H -1.179 2.881 0.817", "H 1.707 -1.455 -2.167", "H 1.100 -2.474 -1.167", "H 0.241 2.762 -1.401", "H 0.016 1.807 -0.086", "H 1.382 0.940 -1.985", "H 1.407 0.445 -3.465"], "the products' complex": ["C 0.419 -0.823 3.415", "Si -0.158 -0.389 1.706", "C -0.728 1.371 1.567", "C -1.376 -1.609 1.022", "C -1.448 0.882 -2.248", "F 1.190 -0.504 0.734", "O 2.187 1.672 -1.047", "O 2.000 0.354 -3.279", "O 1.445 -1.799 -1.926", "H -0.427 -0.769 4.120", "H 1.197 -0.123 3.762", "H 0.827 -1.846 3.451", "H -1.618 1.526 2.201", "H -0.999 1.622 0.530", "H 0.056 2.069 1.904", "H -1.639 -1.366 -0.019", "H -2.301 -1.590 1.623", "H -0.971 -2.634 1.052", "H -2.456 0.965 -1.815", "H -1.524 0.690 -3.328", "H -0.909 0.056 -1.766", "H 1.860 1.042 -0.387", "H 2.098 1.174 -1.936", "H -0.898 1.819 -2.080", "H 1.209 0.638 -3.758", "H 1.318 -1.469 -1.023", "H 1.645 -0.959 -2.475"]}, "notes_on_the_results": {"doubts": ["The structures' own method gives a barrier 30 kJ/mol higher, so ωB97M-V's own saddle may lie elsewhere."]}, "run_times": ["search by a learned potential (OrbMol-v2) plus a model of solvation (27 atoms): 697 s on 32 vCPUs (AMD EPYC).", "convergence of saddles, with the descents to their ends, by B3LYP-D4 in C-PCM water, in PySCF, 3 runs (27 atoms): 574 to 744 s each on 8 vCPUs (AMD EPYC, Intel Xeon).", "relaxation of the lowest candidates by B3LYP-D4 in C-PCM water, in PySCF, 3 runs (27 atoms): 136 to 485 s each on 8 vCPUs (AMD EPYC, Intel Xeon).", "vibrations by B3LYP-D4 in C-PCM water, in PySCF, 3 runs (27 atoms): 457 to 587 s each on 16 vCPUs (AMD EPYC).", "def2-TZVPD single points in PySCF, in four functionals in SMD water, and in ωB97M-V also in C-PCM and a vacuum, 9 runs (2 to 27 atoms): 11 to 694 s each on 4 vCPUs (AMD EPYC, Intel Xeon).", "search by a learned potential (OrbMol-v2) plus a model of solvation, 3 runs (10 to 17 atoms): 16 to 170 s each on 16 vCPUs (AMD EPYC, Intel Xeon).", "relaxation of the lowest candidates by B3LYP-D4 in C-PCM water, in PySCF, 5 runs (2 to 17 atoms): 12 to 149 s each on 4 vCPUs (AMD EPYC, Intel Xeon).", "vibrations by B3LYP-D4 in C-PCM water, in PySCF, 5 runs (2 to 17 atoms): 7 to 288 s each on 4 vCPUs (AMD EPYC, Intel Xeon).", "search by a learned potential (OrbMol-v2) plus a model of solvation, 2 runs (2 to 5 atoms): 11 to 12 s each on 4 vCPUs (AMD EPYC)."]}